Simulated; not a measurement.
{"formula": "Na2BrF8", "space_group": "C2/m", "property": "refractive index and optical absorption", "method": {"name": "r²SCAN by independent particles, moved to HSE06's gap, without excitons, local fields, phonons or spin–orbit coupling", "program": "dft", "known_error": "We have no test on magnets, and in our tests on 54 other crystals with direct gaps over 1.2 eV, it missed the refractive index measured below the gap by 3% on average."}, "notes": ["In a magnet one shift for all transitions is crude, and those within an ion's own shell, which colour many such crystals, are missing.", "The onsets share the error of HSE06's gap. We have no test on such magnets, and in our tests on 44 magnetic insulators of 3d metals HSE06 missed the measured gap by 0.7 eV on average.", "Coordinates of k are in the reciprocal axes of the conventional cell.", "The remaining notes are on the crystal's structure and ground state.", "Where the moments lie on non-metals, the gap in r²SCAN can be far narrower than a hybrid functional's.", "r²SCAN can choose the wrong magnetic order, or give one to a crystal that really has none."], "caution": "Some of these results are doubtful; see the notes after them.", "structure": {"cell": {"a": 9.691, "b": 7.3, "c": 4.703, "beta": 112.41}, "sites": [["Na", "4i", 0.3359, 0, 0.6661], ["Br", "2a", 0, 0, 0], ["F", "4i", 0.1226, 0, 0.7777], ["F", "4i", 0.4245, 0, 0.2844], ["F", "8j", 0.1257, 0.1796, 0.2592]], "relaxed_in": "r²SCAN", "starting_structure": "a calculated one from the Alexandria database"}, "values": {"refractive_index_at_long_wavelengths": 1.64, "electronic_permittivity": 2.69, "refractive_index_at_589_nm": 1.68, "refractive_index_at_589_nm_by_polarisation": {"at 24° from a": 1.61, "along b": 1.62, "at 46° from c": 1.82}, "birefringence_at_long_wavelengths": 0.17, "birefringence_at_589_nm": 0.207, "abbe_number": 20, "onset_of_direct_absorption_at_1_per_μm_eV": 4.0, "onset_above_band_gap_eV": 0.38, "onset_of_direct_absorption_at_10_per_μm_eV": 4.76, "direct_absorption_at_589_nm_per_μm": 0, "efficiency_of_an_ideal_solar_cell_0.5_μm_thick_by_direct_absorption_percent": 0.2}, "ground_state": {"method": "r²SCAN", "program": "dft", "energy_above_hull_meV_per_atom": 35, "magnetic_order": "ferromagnetic", "kind_of_order_is_decided_in_this_method": false}, "notes_on_the_results": {"notes": ["Every transition is moved up by 1.41 eV, which makes the least direct gap 3.67 eV, as in HSE06. The band gap in HSE06 is 3.62 eV, and without phonons nothing is absorbed between the two.", "The transition across r²SCAN's least direct gap, at the zone-boundary point k = (0, 0, 0.5), is forbidden or nearly so: its Kane energy 2|p|²/m is under 0.01 eV. The first transition at that point whose mean Kane energy is 1 eV or more lies 1.16 eV higher.", "Direct absorption that is under 1 per μm, but can still matter in a thick piece, begins at the least direct gap of 3.67 eV.", "Some polarisation reaches 1 per μm at 3.71 eV, but from 4.24 to 4.73 eV none does, and only at 5.59 eV do they all. The first polarisation lies at 38° from a and the last at 17° from a, 55° apart. In between, the strongest absorption falls back to 0.00 per μm, at 4.37 eV.", "Up to 11 eV, the mean ε₂, smoothed by 0.1 eV, has 7 peaks, of which the lowest in energy and the most prominent are 0.14 at 4.1 eV, 4.6 at 4.8 eV, 4.3 at 5.7 eV and 4.7 at 9.6 eV.", "A weaker band lies below the main absorption, and the onset at 1 per μm may be either's.", "The remaining notes are on the crystal's structure and ground state.", "The magnetic order is undecided, since the lowest states are too close to rank with confidence."]}, "run_times": {"this_property": ["HSE06 single point with band energies (11 atoms, 45 k-points, bands at 5 k-points, spin-polarised): 27 s on 16 vCPUs (Intel Xeon).", "r²SCAN single point with independent-particle optics (11 atoms, 256 k-points, 64-point k-mesh for the optics, 75 bands, k·p interpolation between the k-points, spin-polarised): 31 s on 16 vCPUs (Intel Xeon).", "r²SCAN single point with independent-particle optics (11 atoms, 256 k-points, 1 k-point for the optics, 17 empty bands, spin-polarised): 23 s on 16 vCPUs (Intel Xeon).", "Together these used 22 vCPU-minutes."]}}